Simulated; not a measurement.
{"formula": "ScZrZn6", "space_group": "Amm2", "property": "orbital make-up of the electronic states", "method": {"name": "r²SCAN, with Löwdin's projections of the states", "program": "our DFT code", "known_error": "In our tests on 61 crystals, our DFT code and VASP agreed within 0.05 eV on a centre and 1 point on a share nine times in ten, but another choice of orbitals often changes a share by 10 to 60% of itself, and typically moves a centre by 0.1 eV, or by 0.3 for an early metal's d and 0.7 for a metal's p."}, "notes": ["Our DFT code projects the states on free atoms' orbitals, made orthogonal by Löwdin's method, and our own script averages over energy, so counts and shares are approximate.", "A shell's centre is the mean energy of the middle 80% of its filled states, over all its element's atoms, and its marks are the means around their 10% and 90% points. Its count includes its share of the bonds, so a formally empty shell has one too.", "In our tests against measurement (in arXiv:1505.05245 and arXiv:2007.11150), r²SCAN put the d states of Zn and Cd 1.6 to 3.2 eV too high.", "Energies are from the Fermi level, and states are counted down to −17 eV. A shell may have gaps between its marks, so its centre is a mean and needn't be a level. Weight in a distant band can pull a mark far out, and the centre too.", "Densities of states are of both spins, and are converged to about 5%, except beside narrow peaks and in dips. Those at the Fermi level are averaged over about 0.1 eV, so beside a steep edge they take in its tail.", "The rest of the states lies in shells that aren't named, such as most elements' outer s, or in no orbital, as between the atoms. Most metals' empty p shells aren't projected on, so their neighbours' counts and shares take in part of that weight.", "The d shell of Sc is wide enough to take in part of the neighbours' states, so its weight in the filled states and at the Fermi level can be too high."], "caution": "The crystal's structure or ground state is in some doubt; see the notes after the results.", "values": {"filled_shells": {"Sc 3d": {"electrons_per_atom": 2.4, "centre_eV": -1.66, "lower_mark_eV": -5.5, "upper_mark_eV": -0.3}, "Zr 4d": {"electrons_per_atom": 4.0, "centre_eV": -1.84, "lower_mark_eV": -5.6, "upper_mark_eV": -0.3}, "Zn 3d": {"electrons_per_atom": 10.0, "centre_eV": -7.46, "lower_mark_eV": -8.0, "upper_mark_eV": -7.0}}, "states_at_the_fermi_level_per_eV_per_atom": 0.35, "mean_states_per_eV_per_atom_in_ranges_from_the_fermi_level": {"−1.5 to 0 eV": 0.49, "−0.3 to 0 eV": 0.42, "0 to 0.3 eV": 0.37, "0 to 1.5 eV": 0.39}, "shares_at_the_fermi_level_percent": {"Zr 4d": 34, "Sc 3d": 30, "Zn 3d": 2, "the rest": 34}, "states_at_the_fermi_level_per_eV_per_atom_of_its_element": {"Sc 3d": 0.84, "Zr 4d": 0.93, "Zn 3d": 0.011}}, "structure": {"cell": {"a": 4.337, "b": 5.834, "c": 10.134}, "sites": [["Sc", "2a", 0, 0, 0], ["Zr", "2b", 0.5, 0, 0.3356], ["Zn", "2a", 0, 0, 0.5122], ["Zn", "2b", 0.5, 0, 0.8255], ["Zn", "4d", 0, 0.2363, 0.7456], ["Zn", "4e", 0.5, 0.2389, 0.5891]], "relaxed_in": "r²SCAN", "starting_structure": "a calculated one from the Open Quantum Materials Database"}, "ground_state": {"method": "r²SCAN", "program": "our DFT code", "energy_above_hull_meV_per_atom": 15, "magnetic_order": "none"}, "notes_on_the_results": {"notes": ["Within 1.5 eV of the Fermi level the density of states, per eV and atom and averaged over about 0.1 eV, is highest (0.62) at −0.50 eV. It stays above half of that from −2.38 to +0.83 eV, which reaches beyond those 1.5 eV. Within 1.5 eV of the Fermi level it is lowest (0.28) at +0.95 eV.", "The remaining notes are on the crystal's structure and ground state.", "The crystal's relaxation moved far from the starting structure.", "The crystal's structure is within 0.1 Å of space group P-6m2."]}, "run_times": {"this_property": ["Our DFT code, r²SCAN single point with density of states (8 atoms, 392 k-points, 2,535-point k-mesh for the density of states): 29 s on 16 vCPUs (AMD EPYC)."]}}